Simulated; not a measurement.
{"formula": "La4Sn2Si", "space_group": "C2/m", "property": "band gap", "method": {"name": "HSE06, without phonons or spin–orbit coupling", "program": "dft", "known_error": "In our tests HSE06 closed several narrow gaps, of up to 0.3 eV, and an optical one of 0.75 eV. A zero can also be false where the real crystal has a lower symmetry."}, "caution": "The crystal's structure or ground state is in some doubt; see the notes after the results.", "structure": {"cell": {"a": 11.986, "b": 4.776, "c": 9.23, "beta": 121.17}, "sites": [["La", "4i", 0.0847, 0, 0.3683], ["La", "4i", 0.3228, 0, 0.9331], ["Sn", "4i", 0.3641, 0, 0.3437], ["Si", "2a", 0, 0, 0]], "relaxed_in": "r²SCAN", "starting_structure": "a calculated one from the Alexandria database"}, "values": {"band_gap_eV": 0.0, "sizes_of_the_largest_moments_within_atomic_spheres_μB": {"La": 0.12}}, "ground_state": {"method": "r²SCAN", "program": "dft", "energy_above_hull_meV_per_atom": 63, "band_gap_eV": 0.0, "band_gap_with_spin_orbit_eV": 0.0, "magnetic_order": "ferromagnetic"}, "notes_on_the_results": {"notes": ["Neither spin has a gap at the Fermi level in HSE06.", "The remaining notes are on the crystal's structure and ground state.", "DFT often gives a metal weak moments that the real one lacks, so this one's may not be real."]}, "run_times": {"this_property": ["HSE06 single point with band energies (7 atoms, 81 k-points, bands at 12 k-points, spin-polarised): 55 s on 16 vCPUs (AMD EPYC)."]}}